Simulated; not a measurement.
{"fragment": "Cl", "formula": "Cl", "covered_by": "Cl*, 8 in the cell, or 8.5 a nm²", "face": "NiAl(110)", "about": "Part of a network of reactions for the thermal atomic layer deposition of NiAl on itself. The slab was cut from the crystal at rev-vdW-DF2's lattice (a = 2.881 Å), and is 6.2 Å thick, with its lowest 50% of atoms held and Al and Ni outermost. In rev-vdW-DF2 it had the lowest surface energy of 8 endings of 5 low-index faces that aren't polar, each in its smallest cell, at chemical potentials midway between those of the film's equilibria with its two neighbouring solids. In rev-vdW-DF2's tests of this slab with Cl, CO and an adatom, a finer k-mesh than the energies' moved an energy of adsorption by up to 0.02 eV (1.2%), a wider cell (where the site was the same) by 0.01 eV (1.1%), and more held layers by 0.04 eV (2.9%), where the percentages are of those energies' mean size.", "method": "Plane-wave PAW DFT in our DFT code. rev-vdW-DF2 made the structures and vibrations, from starts that learned potentials proposed, and r²SCAN+rVV10, optB88-vdW and RPBE are single points on those structures. optB88-vdW is close kin to rev-vdW-DF2, so their agreement shows little. RPBE has no dispersion, so it binds large fragments too weakly, to the slab and to each other. A star marks what is adsorbed. Energies are electronic, with no zero-point energy unless they say so. PET-MAD ran with D3 dispersion. The slab is Al32Ni32, with its lowest 32 atoms held, in a cell of 0.94 nm² by 22.5 Å, with a dipole correction. Its k-mesh is 2×2 shifted for structures and 3×3 for energies, which are extrapolated from a Gaussian smearing of 0.2 eV. Each energy had a search for lower electronic states. rev-vdW-DF2's also tested for a magnet, and the other methods have spin only where it found one. In a bond or a structure the slab's atoms are marked (s) and the layer's (l), and z is from the slab's highest atom under the layer alone. Atoms count as bonded within 1.22 times the sum of their covalent radii plus 0.1 Å, and hollows of different stacking aren't told apart. Wavenumbers are with the slab held still, so by the reduced mass the stretch of a bond to one of its atoms is too low, by up to about half where that atom is much the lighter. The layer is held still too, so the stretch of a heavy atom's bond to one of its light atoms can be several times too low. The layer's copies are spectators, and whatever the equation names is added to them. Every structure has that same count, which stay whole on the slab but are arranged anew, and its energy is taken against the layer alone, as its own search arranged it, which needn't be the lowest way. What is added can squeeze the spectators into the rest of a small cell, which can cost more than on a wide face at this coverage. Only a metal atom that is added, bare or in a complex, may bond to spectators, and not if one of its ligands is their like. Any other bond to one counts as another species, and so as another step. Whether such a layer would form, or last at a process's temperature, isn't tested here.", "the_layer_alone_in_rev-vdW-DF2": {"copies_by_their_bonds": {"Cl to 2 Al and 1 Ni": 8}}, "known_errors": ["Against 9 binding energies of H, O and small molecules on Ru, Rh and Ir, derived from measurements, the mean absolute error was 0.33 eV (29% of the mean size) in rev-vdW-DF2, 0.49 (43%) in r²SCAN+rVV10, 0.33 (29%) in optB88-vdW and 0.29 (25%) in RPBE. In rev-vdW-DF2, all of them were too strong. RPBE's error is mostly that of NH₃ and two alkanes, which it binds too weakly or not at all. In rev-vdW-DF2, 7 differences between them of over 0.2 eV (0.61 on average) were 25% off, and 100% had the right sign. So rev-vdW-DF2 missed our pass mark (0.2 eV and 25%, with differences under 50% off and 85% right in sign). Trends between faces are barely tested. No measured case had a halogen, a precursor or a large ligand, or was on Mo or a compound.", "That check is of clean faces. Among spectators only two values were checked, water's binding among O on Ru and CO's barrier to burning among O on Rh (with 0.44 of a layer, against the measured 0.5), and the mean absolute error was 0.18 eV (20% of the mean size) in rev-vdW-DF2, 0.33 (37%) in r²SCAN+rVV10, 0.18 (21%) in optB88-vdW and 0.27 (30%) in RPBE. These are too few for a pass.", "A lower arrangement may exist. A fragment that is no step's reactant has seldom had such a start.", "Of 161 random states and tops on covered faces, a search twice as long from another seed found one lower by over 0.1 eV for 29 (18%), by 1.12 eV at most, and only a higher one for 25. It found one for 1 of the 2 that had none.", "In 14 random cases with no spin in the narrower cells, VASP's r²SCAN+rVV10 gave the saddles' heights over their two ends within 0.008 eV of this program's on average (1.0% of their mean size), and 0.04 eV at worst."], "search": "The learned potential PET-MAD relaxed 56 starts, and then 32 changes to the lowest. Another learned potential relaxed the lowest again. DFT relaxed 6 of the proposed structures.", "reaction": "Cl(g) → Cl*", "its_energy_eV": {"covered": {"rev-vdW-DF2": -2.45, "r²SCAN+rVV10": -2.47, "optB88-vdW": -2.47, "RPBE": -1.69, "range": "0.78 eV, 34% of their mean size (0.02 eV without RPBE)", "signs": "agree"}, "clean": {"rev-vdW-DF2": -3.32, "r²SCAN+rVV10": -3.45, "optB88-vdW": -3.29, "RPBE": -2.77}}, "rise_from_the_clean_face_eV": {"rev-vdW-DF2": 0.87, "r²SCAN+rVV10": 0.98, "optB88-vdW": 0.82, "RPBE": 1.09, "range": "0.27 eV, 29% of their mean size (0.16 eV without RPBE)", "signs": "agree"}, "in_rev-vdW-DF2": {"bonded": "Cl to 1 Al and 1 Ni", "bonded_on_the_clean_face": "Cl to 1 Al and 2 Ni", "bonds_to_the_slab_Å": {"Cl1–Ni(s)": [2.29], "Cl1–Al(s)": [2.38]}, "bader_charge_e": -0.63, "work_function_eV": {"the_layer_alone": 5.05, "with_it": 5.58}, "wavenumbers_cm-1": "114 173 240", "to_the_nearest_spectators_Å": ["Cl1–Cl(l) 3.19", "Cl1–Cl(l) 3.29", "Cl1–Cl(l) 3.34"], "structure_Å": "Cl1 0.00 0.00 1.71; Al(s) 1.11 -1.30 0.06; Ni(s) 0.23 1.07 -0.30; Cl(l) 3.17 -0.39 1.75; Cl(l) 1.19 -3.06 1.74; Cl(l) -0.79 3.19 2.35"}, "run_times": ["a search for a fragment's layers with the learned potential PET-MAD (80 atoms): 1,263 s on 16 vCPUs (AMD EPYC).", "anneals by molecular dynamics, and relaxations with a learned potential, and not DFT, 2 runs (72 to 73 atoms): 127 to 141 s each on one shared H100.", "relaxations with a learned potential, and not DFT, 3 runs (72 to 73 atoms): 1 to 2 s each on one shared H100.", "rev-vdW-DF2 relaxation of a slab in our DFT code, 14 runs (72 to 73 atoms): 34 to 91 s each on 16 vCPUs (AMD EPYC).", "rev-vdW-DF2 single point on a slab in our DFT code, with a search for lower electronic states, 5 runs (72 to 73 atoms): 30 to 215 s each on 16 vCPUs (AMD EPYC, Intel Xeon).", "a search for a fragment's poses with the learned potential PET-MAD (65 atoms): 46 s on 16 vCPUs (AMD EPYC).", "a search for a fragment's poses among spectators with the learned potential PET-MAD (73 atoms): 287 s on 16 vCPUs (Intel Xeon).", "r²SCAN+rVV10 single point on a slab in our DFT code, with a search for lower electronic states, 2 runs (72 to 73 atoms): 95 to 169 s each on 16 vCPUs (AMD EPYC, Intel Xeon).", "optB88-vdW single point on a slab in our DFT code, with a search for lower electronic states, 2 runs (72 to 73 atoms): 42 to 120 s each on 16 vCPUs (AMD EPYC, Intel Xeon).", "RPBE single point on a slab in our DFT code, with a search for lower electronic states, 2 runs (72 to 73 atoms): 24 to 52 s each on 16 vCPUs (AMD EPYC, Intel Xeon).", "rev-vdW-DF2 force constants of an adsorbate by finite differences in our DFT code (73 atoms): 81 s on 16 vCPUs (Intel Xeon)."]}